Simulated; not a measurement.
{"formula": "Zr3Pd4Sb4", "space_group": "I-42m", "property": "band gap", "method": {"name": "HSE06, without phonons or spin–orbit coupling, but for the values that name the coupling", "program": "dft", "known_error": "In our tests on nine compounds of Pd, Pt or Ir without moments, none an oxide, fluoride or chloride, HSE06 missed the measured gap by 0.3 eV on average, either way."}, "notes": ["The change that spin–orbit coupling makes to the gap is from HSE06 made self-consistent with it.", "Coordinates of k are in the reciprocal axes of the conventional cell."], "structure": {"cell": {"a": 6.347, "c": 12.518}, "sites": [["Zr", "2a", 0, 0, 0], ["Zr", "4d", 0, 0.5, 0.25], ["Pd", "8i", 0.2401, 0.2401, 0.1288], ["Sb", "4c", 0, 0.5, 0], ["Sb", "4e", 0, 0, 0.2604]], "relaxed_in": "r²SCAN", "starting_structure": "a calculated one from the Open Quantum Materials Database"}, "values": {"band_gap_eV": 0.94, "gap_type": "indirect", "valence_top_at": "Γ", "conduction_bottom_at": "zone-boundary point k = (0, 0, 1)", "least_direct_gap_eV": 1.36, "least_direct_gap_at": "Γ", "band_gap_with_spin_orbit_eV": 0.9, "least_direct_gap_with_spin_orbit_eV": 1.31}, "ground_state": {"method": "r²SCAN", "program": "dft", "energy_above_hull_meV_per_atom": 0, "band_gap_eV": 0.82, "band_gap_with_spin_orbit_eV": 0.78, "magnetic_order": "none"}, "run_times": {"this_property": ["HSE06 single point with band energies (11 atoms, 75 k-points, bands at 5 k-points): 1.7 min on 16 vCPUs (AMD EPYC).", "HSE06 single point (11 atoms, 16 k-points): 14 s on 16 vCPUs (AMD EPYC).", "HSE06+SOC single point (11 atoms, 16 k-points): 55 s on 16 vCPUs (AMD EPYC).", "Together these used 45 vCPU-minutes."]}}